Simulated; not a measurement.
{"film": "silicon-rich hydrogenated amorphous silicon nitride (SiN:H) with 13% H", "guest": "Re", "method": "Plane-wave PAW DFT in our DFT code, at Γ, in fixed periodic cells with one added atom of the guest. Many starts were proposed by a learned potential, and r²SCAN found every structure here, with a cutoff of 330 eV, coarse grids and a held total spin. Energies are single points at those structures, with a free spin and the program's search for lower electronic states, in r²SCAN, r²SCAN+rVV10 and PBEsol at 570 eV, and in HSE06 and DD-PBE0 at 510 eV. (The cutoffs are smooth, and the program's warnings quote their upper ends, 10% higher.) Another method may prefer another site, spin or path than r²SCAN's. DD-PBE0 is PBE0 with 1/ε∞ of exact exchange, here 0.25. A full shell with a wide gap was tested for a magnetic state only in r²SCAN. There is no spin–orbit coupling, and no thermal or zero-point term. A cell's highest filled and lowest empty Kohn–Sham levels are given where they lie at the guest, shifted for its images, which can put them outside the gap.", "cells": "The film is modelled by 5 periodic cells, with no surface, which were chosen from 12 for a low energy and a wide gap. Each was built from chosen groups, with no dangling bond, by Wooten, Winer and Weaire's bond switching on our own rough springs, at a chosen 2.6 g/cm³, so its chemistry is assumed, and a deposited film has more defects. The learned potential PET-MAD-S 1.6 then relaxed each, with or without a brief anneal, and kept whichever of 50 or more local disturbances lowered it, and r²SCAN+rVV10 relaxed it to zero stress. This record uses 2 of them.", "check_against_measurements": "We found no measured energy of solution or charge level to check these against. Ten ions' bonds in silica, two silicate glasses and As₂Se₃ were a mean of 3.7% from those in X-ray absorption, and mostly too long, which missed our mark of 3%. The measured ions have compensating charges nearby, which these lack, and six are in a glass of another composition.", "known_errors": "Cells scatter by a median 0.14 eV, and in 10 trials another seed's first search moved the stablest energy by a mean of 0.15 eV (each about 6% of a typical one), and at worst by 0.65 eV. In cells four times as large, 9 energies at charge +1 moved by a mean of 0.02 eV (about 1%), 16 at +2 by 0.10 eV (2%), and 10 at higher charges by 0.25 eV (5%), and at worst by 0.53 eV. About a tenth of charged sites have a potential that is centred away from the guest, and can be further off. VASP's r²SCAN, at the same structures, differed from 21 energies of solution by a mean of 0.04 eV (1.5%). A search twice as hard found a site over 0.1 eV lower for 16 of 81 charges, and ended that much higher for 3. Real films have rarer and deeper sites, and other defects, than a few small cells do, and their density may differ.", "film_alone": {"atoms_in_a_cell": {"Si": 52, "N": 56, "H": 16}, "density_g_per_cm3": 2.63, "r²SCAN_permittivity_at_Γ_as_a_median_of_three_cells": {"static": 7.06, "optical": 4.07}, "gap_at_Γ_eV": {"r²SCAN": 2.62, "r²SCAN+rVV10": 2.59, "PBEsol": 2.21, "HSE06": 3.29, "DD-PBE0": 4.03}, "flaws_summed_over_these_cells": {"Si with 3 bonds": 2}}, "definitions": "An energy of solution is that of moving one atom from its own crystal (hcp Re, relaxed in each semilocal method on a dense mesh), or from the vacuum, to the lowest site found in a cell. Any electrons go to or from the middle of that method's gap. A real contact sets another Fermi level, and each eV higher adds the charge × 1 eV, so a negative energy needn't mean that the metal dissolves. A charge is the whole cell's, and needn't be the guest's oxidation state. Its images are corrected by Kumagai and Oba's scheme. Charges from 0 to +4 were tried. A learned potential relaxed over 100 starts in a cell, in its voids and its bonds, and at each charge r²SCAN relaxed the lowest few and some others. In cell 1 r²SCAN also started from low sites found there for Pb. The guest replaces no atom, so a slow reaction with the film could end lower. A charge has values only if r²SCAN leaves no loose electron, hole or spin in the film in at least half of the cells, though the film's own bonds may take up or give a pair of electrons. A level under 0 or over the gap lies in a band. Two of the film's atoms count as bonded up to 0.33 Å over their covalent radii's sum, unless both are Si, Ge, B or P and they share two or more N, O or C neighbours. A bond is listed as broken or made only if their distance also changes by over 0.5 Å, and a metal's contacts with metals, Si or Ge aren't listed.", "stablest_charge_at_mid-gap": {"r²SCAN": "0", "r²SCAN+rVV10": "0", "PBEsol": "0", "HSE06": "0", "DD-PBE0": "0"}, "its_mean_energy_of_solution_eV": {"from_its_crystal": {"r²SCAN": 2.03, "r²SCAN+rVV10": 2.0, "PBEsol": 1.73}, "from_the_free_atom": {"r²SCAN": -5.47, "r²SCAN+rVV10": -5.96, "PBEsol": -7.05, "HSE06": -4.89, "DD-PBE0": -4.89}}, "references'_moments_μB": {"the_free_atom": 5.0}, "mean_charge_levels_over_the_valence_edge_eV": {"r²SCAN": {"+4/+3": -1.18, "+3/+2": -0.27, "+2/+1": -0.15, "+1/0": 1.07}, "r²SCAN+rVV10": {"+4/+3": -1.18, "+3/+2": -0.27, "+2/+1": -0.15, "+1/0": 1.04}, "PBEsol": {"+4/+3": -1.32, "+3/+1": -0.26, "+1/0": 0.96}, "HSE06": {"+4/+3": -0.86, "+3/+1": 0.18, "+1/0": 1.61}, "DD-PBE0": {"+4/+3": -0.49, "+3/+1": 0.55, "+1/0": 1.97}}, "methods_agree_on": {"the_stablest_charge": true, "the_sign_from_its_crystal": true, "the_sign_from_the_free_atom": true}, "by_charge": {"0": {"mean_from_its_crystal_eV": {"r²SCAN": 2.03, "r²SCAN+rVV10": 2.0, "PBEsol": 1.73}, "mean_from_the_free_atom_eV": {"r²SCAN": -5.47, "r²SCAN+rVV10": -5.96, "PBEsol": -7.05, "HSE06": -4.89, "DD-PBE0": -4.89}, "r²SCAN_lowest_sites": {"cell 1": {"from_its_crystal_eV": 2.97, "film's_bonds_changed": {"broken": {"Si–H": 4}, "made": {"Si–H": 1}}, "neighbours_Å": "H 1.63, H 1.68, H 1.69, H 1.89, N 2.32, Si 2.55, Si 2.57", "cell's_moment_μB": 1.0, "guest's_Hirshfeld_moment_μB": 0.69, "lowest_empty_level": {"over_the_film's_valence_edge_eV": 1.4, "share_on_the_guest": 0.44}, "atoms_within_3.6_Å_of_the_guest_xyz": "H 1.53 -0.45 0.34; H 1.06 0.47 -1.22; H 0.09 -0.56 1.58; H -1.44 0.73 0.98; N -1.79 -1.37 -0.52; Si 0.70 -2.22 -1.04; Si -0.33 2.09 -1.45; Si 1.10 1.82 1.44; H -2.65 -0.84 -0.35; Si -1.69 2.28 0.75; N -0.27 2.97 1.41; N -1.96 2.53 -0.92; N -0.13 -3.33 0.18; H 0.61 3.16 -1.01; N -0.14 -2.17 -2.59; Si -1.77 -1.88 -2.28; Si -1.81 -2.97 0.43"}, "cell 2": {"from_its_crystal_eV": 1.09, "film's_bonds_changed": {"broken": {"Si–Si": 1, "Si–N": 1}}, "neighbours_Å": "H 1.76, H 1.78, N 2.17, Si 2.27, Si 2.34, Si 2.41, Si 2.54", "cell's_moment_μB": 1.0, "guest's_Hirshfeld_moment_μB": 0.12, "highest_filled_level": {"over_the_film's_valence_edge_eV": 0.76, "share_on_the_guest": 0.1}, "lowest_empty_level": {"over_the_film's_valence_edge_eV": 1.98, "share_on_the_guest": 0.12}, "atoms_within_3.6_Å_of_the_guest_xyz": "H -0.90 0.27 -1.49; H -0.73 1.60 0.26; N 1.62 1.00 -1.04; Si -1.91 -0.99 -0.73; Si -0.10 1.37 1.82; Si 1.61 -1.49 0.82; Si -0.81 -1.61 1.60; Si 0.44 -2.10 -1.37; Si 2.15 2.12 0.12; Si 1.47 0.44 -2.65; N 0.61 -2.63 1.64; N -1.35 -2.47 -1.46; N 1.30 2.33 1.72; N 0.96 -1.26 -2.80"}}}, "+1": {"mean_from_its_crystal_eV": {"r²SCAN": 2.26, "r²SCAN+rVV10": 2.25, "PBEsol": 1.87}, "mean_from_the_free_atom_eV": {"r²SCAN": -5.24, "r²SCAN+rVV10": -5.71, "PBEsol": -6.91, "HSE06": -4.85, "DD-PBE0": -4.85}, "r²SCAN_lowest_sites": {"cell 1": {"from_its_crystal_eV": 3.2, "charge_correction_in_that_eV": 0.16, "film's_bonds_changed": {"broken": {"Si–Si": 1, "Si–H": 2}, "made": {"Si–N": 1, "Si–H": 1}}, "neighbours_Å": "H 1.63, H 1.90, Si 2.31, N 2.40, Si 2.43, Si 2.44, Si 2.53, N 2.63", "cell's_moment_μB": 0, "highest_filled_level": {"over_the_film's_valence_edge_eV": -0.4, "share_on_the_guest": 0.32}, "lowest_empty_level": {"over_the_film's_valence_edge_eV": 1.94, "share_on_the_guest": 0.32}, "atoms_within_3.6_Å_of_the_guest_xyz": "H 1.19 -0.68 -0.88; H 1.61 0.75 0.68; Si -1.12 -1.52 -1.33; N -0.93 2.20 0.28; Si 1.05 -2.06 0.76; Si 0.20 0.89 -2.26; Si -2.28 -0.83 0.71; N -1.66 0.03 2.04; Si -1.68 1.74 1.77; Si -1.44 2.26 -1.43; Si 2.06 2.13 1.32; H 2.28 -1.83 1.56; N 0.01 -2.31 -2.39; N -0.14 -3.00 1.65; N -2.66 -1.19 -2.07"}, "cell 2": {"from_its_crystal_eV": 1.33, "charge_correction_in_that_eV": 0.21, "film's_bonds_changed": {"broken": {"Si–Si": 1, "Si–N": 1}}, "neighbours_Å": "H 1.78, H 1.79, N 2.16, Si 2.30, Si 2.36, Si 2.59", "cell's_moment_μB": 0, "lowest_empty_level": {"over_the_film's_valence_edge_eV": 1.59, "share_on_the_guest": 0.09}, "atoms_within_3.6_Å_of_the_guest_xyz": "H -0.77 1.58 0.27; H -0.89 0.28 -1.53; N 1.61 1.00 -1.04; Si -1.89 -0.93 -0.88; Si -0.53 -1.40 1.74; Si -0.08 1.44 1.80; Si 1.66 -1.53 0.69; Si 0.46 -2.12 -1.41; Si 2.20 2.15 0.08; Si 1.50 0.47 -2.67; N 0.64 -2.63 1.61; N -1.33 -2.45 -1.47; N 1.34 2.35 1.67; N 0.99 -1.24 -2.81"}}}, "+2": {"mean_from_its_crystal_eV": {"r²SCAN": 3.73, "r²SCAN+rVV10": 3.7, "PBEsol": 3.25}, "mean_from_the_free_atom_eV": {"r²SCAN": -3.78, "r²SCAN+rVV10": -4.26, "PBEsol": -5.54, "HSE06": -3.38, "DD-PBE0": -3.38}, "r²SCAN_lowest_sites": {"cell 1": {"from_its_crystal_eV": 4.41, "charge_correction_in_that_eV": 0.77, "film's_bonds_changed": {"broken": {"Si–Si": 1, "Si–H": 1}, "made": {"Si–N": 1, "Si–H": 1}}, "neighbours_Å": "H 1.64, H 1.90, N 2.25, Si 2.35, Si 2.44, Si 2.56, N 2.62", "cell's_moment_μB": 1.0, "guest's_Hirshfeld_moment_μB": 0.22, "atoms_within_3.6_Å_of_the_guest_xyz": "H 1.23 -0.69 -0.85; H 1.62 0.66 0.75; N -0.88 2.04 0.35; Si -1.10 -1.63 -1.30; Si 0.39 0.92 -2.22; Si 1.08 -2.15 0.75; Si -2.26 -0.93 0.75; N -1.59 -0.10 2.07; Si -1.77 1.65 -1.14; Si -1.63 1.62 1.89; H -0.75 2.17 -2.26; Si 2.13 2.05 1.36; H 2.28 -1.80 1.55; N 0.07 -2.35 -2.35; N -0.08 -3.05 1.68; N 1.54 3.20 0.21; N -2.64 -1.31 -2.03"}, "cell 2": {"from_its_crystal_eV": 3.04, "charge_correction_in_that_eV": 0.69, "film's_bonds_changed": {"broken": {"Si–Si": 2, "Si–N": 1}}, "neighbours_Å": "H 1.78, H 1.79, N 2.17, Si 2.30, Si 2.36, Si 2.58", "cell's_moment_μB": 1.0, "guest's_Hirshfeld_moment_μB": 0.01, "highest_filled_level": {"over_the_film's_valence_edge_eV": -0.95, "share_on_the_guest": 0.22}, "atoms_within_3.6_Å_of_the_guest_xyz": "H -0.77 1.58 0.26; H -0.89 0.28 -1.53; N 1.61 1.00 -1.04; Si -1.90 -0.93 -0.87; Si -0.53 -1.39 1.75; Si -0.10 1.46 1.80; Si 1.67 -1.51 0.70; Si 0.46 -2.11 -1.40; Si 2.18 2.16 0.08; Si 1.49 0.47 -2.67; N -1.33 -2.44 -1.47; N 0.68 -2.60 1.65; N 1.32 2.37 1.67; N 1.00 -1.24 -2.81"}}}, "+3": {"mean_from_its_crystal_eV": {"r²SCAN": 5.31, "r²SCAN+rVV10": 5.26, "PBEsol": 4.61}, "mean_from_the_free_atom_eV": {"r²SCAN": -2.2, "r²SCAN+rVV10": -2.7, "PBEsol": -4.18, "HSE06": -1.93, "DD-PBE0": -1.92}, "r²SCAN_lowest_sites": {"cell 1": {"from_its_crystal_eV": 5.87, "charge_correction_in_that_eV": 1.78, "film's_bonds_changed": {"broken": {"Si–Si": 1, "Si–H": 1}, "made": {"Si–N": 1, "Si–H": 1}}, "neighbours_Å": "H 1.65, H 1.91, N 2.21, Si 2.40, Si 2.41, Si 2.47, N 2.55, Si 2.56", "cell's_moment_μB": 0, "lowest_empty_level": {"over_the_film's_valence_edge_eV": -0.05, "share_on_the_guest": 0.23}, "atoms_within_3.6_Å_of_the_guest_xyz": "H 1.25 -0.66 -0.86; H 1.62 0.61 0.80; N -0.74 2.03 0.46; Si -1.05 -1.73 -1.29; Si 0.49 0.83 -2.21; Si -1.56 1.63 -1.01; N -1.47 -0.16 2.07; Si -2.22 -1.00 0.80; Si 1.13 -2.21 0.78; Si -1.55 1.57 1.98; H -0.78 2.02 -2.32; H 2.29 -1.74 1.56; Si 2.23 1.99 1.42; N 0.15 -2.42 -2.31; N -2.56 -1.33 -2.03; N -0.02 -3.10 1.70; N 1.65 3.15 0.28; N -3.58 -0.14 0.12"}, "cell 2": {"from_its_crystal_eV": 4.75, "charge_correction_in_that_eV": 1.59, "film's_bonds_changed": {"broken": {"Si–Si": 2, "Si–N": 1}, "made": {"Si–H": 1}}, "neighbours_Å": "H 1.78, H 1.78, N 2.17, Si 2.30, Si 2.35, Si 2.59", "cell's_moment_μB": 0, "highest_filled_level": {"over_the_film's_valence_edge_eV": -1.38, "share_on_the_guest": 0.29}, "atoms_within_3.6_Å_of_the_guest_xyz": "H -0.77 1.58 0.25; H -0.88 0.27 -1.53; N 1.64 0.99 -1.03; Si -1.89 -0.95 -0.85; Si -0.55 -1.38 1.75; Si -0.12 1.46 1.80; Si 1.65 -1.52 0.72; Si 0.46 -2.12 -1.41; Si 2.18 2.15 0.11; Si 1.50 0.45 -2.66; N 0.63 -2.61 1.64; N -1.33 -2.46 -1.45; N 1.30 2.35 1.69; N 1.06 -1.29 -2.85"}}}, "+4": {"mean_from_its_crystal_eV": {"r²SCAN": 7.79, "r²SCAN+rVV10": 7.73, "PBEsol": 7.04}, "mean_from_the_free_atom_eV": {"r²SCAN": 0.29, "r²SCAN+rVV10": -0.23, "PBEsol": -1.75, "HSE06": 0.58, "DD-PBE0": 0.59}, "r²SCAN_lowest_sites": {"cell 1": {"from_its_crystal_eV": 8.14, "charge_correction_in_that_eV": 2.88, "film's_bonds_changed": {"broken": {"Si–Si": 1, "Si–H": 1}, "made": {"Si–N": 1, "Si–H": 1}}, "neighbours_Å": "H 1.65, H 1.91, N 2.21, Si 2.40, Si 2.41, Si 2.47, Si 2.55, N 2.56", "cell's_moment_μB": 1.0, "atoms_within_3.6_Å_of_the_guest_xyz": "H 1.24 -0.67 -0.85; H 1.62 0.61 0.80; N -0.75 2.03 0.46; Si -1.04 -1.73 -1.29; Si 0.49 0.83 -2.21; Si -1.55 1.63 -1.02; Si -2.21 -1.00 0.79; N -1.49 -0.16 2.08; Si 1.13 -2.21 0.78; Si -1.55 1.57 1.98; H -0.78 2.02 -2.32; H 2.29 -1.73 1.57; Si 2.22 1.99 1.42; N 0.16 -2.42 -2.31; N -2.56 -1.34 -2.02; N -0.03 -3.10 1.71; N 1.65 3.15 0.28; N -3.58 -0.14 0.12"}, "cell 2": {"from_its_crystal_eV": 7.44, "charge_correction_in_that_eV": 3.03, "film's_bonds_changed": {"broken": {"Si–Si": 3, "Si–N": 1}, "made": {"Si–H": 1}}, "neighbours_Å": "H 1.77, H 1.78, N 2.07, Si 2.36, Si 2.38, Si 2.63", "cell's_moment_μB": 1.0, "guest's_Hirshfeld_moment_μB": 0.45, "lowest_empty_level": {"over_the_film's_valence_edge_eV": -1.48, "share_on_the_guest": 0.32}, "atoms_within_3.6_Å_of_the_guest_xyz": "H -0.93 1.47 0.36; H -0.85 0.25 -1.54; N 1.58 0.91 -0.97; Si -1.88 -0.97 -0.91; Si -0.58 -1.42 1.79; Si -0.10 1.43 1.87; Si 1.65 -1.55 0.74; Si 0.48 -2.17 -1.42; Si 2.21 2.10 0.18; Si 1.49 0.41 -2.68; N 0.60 -2.62 1.63; N -1.31 -2.49 -1.44; N 1.32 2.32 1.72; N 1.07 -1.32 -2.86"}}}}, "doubts": ["Some of these results are doubtful; see the notes after them."], "notes_on_the_results": {"doubts": ["No lower charge than the stablest was tried.", "At charge 0 in cell 1, the film ends 0.19 eV lower in r²SCAN once the guest is taken out again, and that gain isn't counted.", "At charge +2 in cell 2, in r²SCAN, r²SCAN+rVV10, PBEsol, HSE06 and DD-PBE0, a hole lies in the film, or in a new bond between its anions.", "At charge +4 in cell 1, in r²SCAN, r²SCAN+rVV10, PBEsol and HSE06, a hole lies in the film, or in a new bond between its anions.", "At charge +4 in cell 1, in DD-PBE0, much of the spin lies in the film, away from the guest.", "At charge +4 in cell 1, the program questions the state or energy in r²SCAN, r²SCAN+rVV10, PBEsol, HSE06 and DD-PBE0 (unconfirmed_state)."]}, "run_times": ["the guest's starting places, by geometry alone, 2 runs: 11 to 14 s each on 4 vCPUs (AMD EPYC 9755).", "relaxations with a learned potential, and not DFT, 20 runs (125 atoms): 6 to 26 s each on one shared H100.", "relaxations at each charge, in r²SCAN at the searches' cutoff, in our DFT code, 2 runs (125 atoms): 223 to 275 s each on one H100.", "relaxations at each charge, in r²SCAN at the searches' cutoff, in our DFT code, 6 runs (125 atoms): 178 to 1,494 s each on 4 vCPUs (AMD EPYC 9755).", "single points in r²SCAN, then r²SCAN+rVV10, then PBEsol, with the search for lower states, in our DFT code, 12 runs (124 to 125 atoms): 68 to 510 s each on 8 vCPUs (AMD EPYC, AMD EPYC 9755, Intel Xeon).", "single points in HSE06, then DD-PBE0, with the search for lower states, in our DFT code, 2 runs (124 atoms): 13 to 14 s each on one H200.", "relaxations of the film with the guest taken out, in r²SCAN at the searches' cutoff, in our DFT code, 2 runs (124 atoms): 475 to 488 s each on 4 vCPUs (AMD EPYC 9755).", "single points in r²SCAN, with the search for lower states, in our DFT code (124 atoms): 278 s on 8 vCPUs (AMD EPYC 9755).", "single points in HSE06, then DD-PBE0, with the search for lower states, in our DFT code, 10 runs (125 atoms): 24 to 43 s each on one H100.", "the free atom in r²SCAN, in our DFT code (1 atoms): 25 s on 8 vCPUs (AMD EPYC).", "the free atom in r²SCAN+rVV10, in our DFT code (1 atoms): 38 s on 8 vCPUs (AMD EPYC).", "the free atom in PBEsol, in our DFT code (1 atoms): 18 s on 8 vCPUs (AMD EPYC).", "the free atom in HSE06, in our DFT code (1 atoms): 29 s on 8 vCPUs (AMD EPYC).", "the free atom in DD-PBE0, in our DFT code (1 atoms): 39 s on 8 vCPUs (AMD EPYC 9755).", "the guest's own crystal, relaxed in r²SCAN, in our DFT code (2 atoms): 18 s on 8 vCPUs (AMD EPYC).", "the guest's own crystal, relaxed in r²SCAN+rVV10, in our DFT code (2 atoms): 19 s on 8 vCPUs (AMD EPYC).", "the guest's own crystal, relaxed in PBEsol, in our DFT code (2 atoms): 13 s on 8 vCPUs (AMD EPYC)."]}